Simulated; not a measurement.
{"material": "amorphous Zn₆₇Ga₃₃ oxide", "family": "amorphous oxide semiconductors", "design": {"base": "Zn", "second": "Ga", "second_percent": 33, "third": null, "third_percent": 0, "fourth": null, "fourth_percent": 0}, "nominal_atomic_percent": {"Ga": 15.24, "O": 53.81, "Zn": 30.95}, "method": "One cell of this glass, which learned potentials quenched from the melt and DFT then relaxed. One cell's values scatter about the glass's. Springs kept the hot anions from pairing. So fast a quench leaves more disorder than a real glass has, and the composition may really crystallise or unmix. VASP then calculated the cells in r²SCAN+rVV10 at one k-point, without spin. A cell counts as relaxed if no force is over 0.15 eV/Å. A learned potential proposes how the ions follow a strain or a field, and directions in which it slides are pinned. That can leave one cell's modulus a fifth too high. The moduli are Voigt's averages, an upper bound. Neighbours are counted within 1.32 times the cation's usual distance to its three nearest anions, and their means are over the cations. The mean bond length averages each kind of bond's median. The formation energy is from the elements' crystals and molecules, whose runs had their own cutoff and k-meshes, with no correction. The electrons' responses are plain r²SCAN's. The spectrum is of independent electrons on a finer mesh, with the empty bands raised by HSE06's shift. Tauc's line is fitted where α is 30,000 to 200,000 per cm, and no gap is given where it ends well below the cells' lowest transitions. The index is at 633 nm, from ε∞ in a finite field, with that spectrum's dispersion.", "check_against_measurements": {"summary": "Against measurements on dense films and bulk glasses of oxides and oxynitrides, this method's mean error, and its root-mean-square error in a change, were: density 1% low and 5% (45 cases); Young's modulus 18% low and 21% (29 cases); index 1% high and 3% (34 cases); dielectric constant κ 3% low and 37% (76 cases); Tauc gap 13% low and 23% (31 cases, and 1 with no value). Over amorphous materials of all sorts, they were 1% high and 2% for 50 bond lengths, and 1% high and 13% for 53 coordination numbers. No formation energy or thermal conductivity was compared.", "properties": {"density": {"bar": "met", "least_change_taken_as_resolved": "12%"}, "Young's modulus": {"bar": "missed, with an error in a change of 21% (23% among films), against a bar of 11% and 64% for predicting no change", "least_change_taken_as_resolved": "26%"}, "refractive index": {"bar": "missed, with an error in a change of 4.1% among films, against a bar of 3.5% and 19% for predicting no change", "least_change_taken_as_resolved": "7%"}, "dielectric constant κ": {"bar": "missed, with an error in a change of 37% (45% among films), against a bar of 15% and 90% for predicting no change", "least_change_taken_as_resolved": "57%"}, "mean bond length": {"bar": "missed, with an error in a change of 2.7% among films, against a bar of 2% and 22% for predicting no change", "least_change_taken_as_resolved": "4%"}, "mean coordination number": {"bar": "missed, with an error in a change of 13% (15% among films), against a bar of 10% and 69% for predicting no change", "least_change_taken_as_resolved": "17%"}}}, "atoms_in_the_cell": {"Ga": 16, "O": 56, "Zn": 32}, "density_g_per_cm3": 5.323, "youngs_modulus_gpa": 101.554, "mean_coordination": 4.208, "mean_bond_length_angstrom": 1.951, "formation_energy_ev_per_atom": -1.708, "bulk_modulus_gpa": 96.987, "shear_modulus_gpa": 38.308, "failures": [], "structure_from_the_learned_potential": {"cubic_cell_side_angstrom": 10.888, "positions_angstrom": {"Ga": [[10.574, 0.741, 6.684], [4.743, 6.435, 6.055], [2.17, 7.172, 1.061], [0.739, 3.668, 8.364], [4.722, 5.366, 0.852], [10.326, 8.025, 2.846], [8.007, 10.718, 8.681], [2.257, 7.563, 4.158], [2.013, 3.074, 5.969], [8.956, 7.68, 10.837], [9.663, 5.069, 4.076], [8.389, 5.473, 6.419], [9.354, 5.152, 9.23], [0.536, 2.449, 3.127], [8.011, 2.863, 8.385], [5.092, 3.144, 5.708]], "O": [[0.45, 3.272, 1.499], [2.055, 4.424, 7.183], [6.436, 2.033, 5.154], [1.202, 10.839, 5.907], [8.504, 3.656, 6.81], [6.784, 3.435, 9.707], [0.599, 8.247, 4.405], [1.847, 10.465, 8.588], [4.686, 4.001, 4.06], [5.663, 7.026, 4.431], [10.267, 8.29, 9.728], [6.335, 5.122, 1.698], [2.438, 7.906, 10.112], [0.56, 2.357, 6.95], [3.595, 2.178, 6.35], [4.781, 9.292, 9.628], [9.116, 5.748, 0.071], [9.035, 8.596, 1.521], [5.777, 1.421, 1.698], [1.371, 2.793, 9.811], [7.871, 4.951, 4.597], [9.653, 3.273, 9.212], [3.77, 10.021, 6.612], [7.342, 7.95, 10.033], [10.573, 0.295, 0.182], [3.64, 3.945, 1.499], [0.086, 5.46, 8.517], [9.1, 8.767, 4.218], [0.939, 8.478, 1.704], [0.753, 7.809, 7.214], [8.464, 0.436, 2.636], [7.839, 5.655, 8.304], [5.236, 7.349, 7.586], [2.969, 6.581, 5.579], [6.384, 10.051, 4.696], [10.002, 6.152, 2.696], [1.753, 3.328, 4.181], [9.787, 0.014, 8.185], [3.317, 9.037, 3.778], [0.467, 0.589, 3.142], [2.722, 0.045, 0.705], [7.531, 10.867, 10.472], [8.513, 2.769, 0.74], [4.729, 5.552, 9.924], [9.765, 3.181, 3.812], [7.092, 9.632, 7.512], [8.191, 7.34, 6.336], [5.39, 4.73, 6.667], [2.096, 6.275, 2.867], [5.658, 9.499, 1.853], [1.383, 5.695, 0.212], [4.087, 7.051, 1.319], [3.711, 0.827, 3.575], [9.124, 0.835, 5.529], [7.242, 1.315, 7.893], [10.269, 5.686, 5.691]], "Zn": [[6.631, 10.851, 2.905], [6.243, 5.272, 3.62], [2.974, 9.864, 10.063], [5.164, 9.392, 7.734], [6.238, 9.261, 0.021], [7.282, 8.293, 4.863], [2.954, 4.677, 3.311], [2.769, 0.732, 7.344], [5.878, 4.86, 8.584], [4.578, 2.507, 2.733], [7.278, 7.664, 8.097], [10.757, 5.189, 1.234], [4.478, 10.37, 4.84], [1.923, 9.235, 6.935], [2.028, 10.728, 4.106], [4.21, 10.883, 1.786], [1.242, 6.035, 6.59], [8.275, 2.677, 5.21], [7.146, 0.356, 6.087], [9.648, 10.608, 4.016], [2.146, 3.824, 0.285], [7.601, 4.459, 0.467], [0.871, 7.156, 9.228], [0.115, 10.08, 9.464], [4.819, 8.037, 2.837], [10.533, 2.234, 10.778], [10.133, 7.85, 5.835], [8.653, 2.299, 2.493], [1.04, 10.405, 1.383], [4.245, 7.352, 9.512], [6.84, 1.801, 0.115], [8.954, 10.456, 0.94]]}}, "structure_relaxed_by_dft": {"cubic_cell_side_angstrom": 10.858, "positions_angstrom": {"Ga": [[10.549, 0.745, 6.672], [4.737, 6.41, 6.036], [2.163, 7.16, 1.045], [0.756, 3.656, 8.338], [4.702, 5.359, 0.846], [10.289, 8.003, 2.842], [7.97, 10.685, 8.661], [2.252, 7.545, 4.141], [2.03, 3.076, 5.945], [8.912, 7.647, 10.814], [9.657, 5.042, 4.061], [8.369, 5.45, 6.405], [9.331, 5.126, 9.203], [0.541, 2.425, 3.108], [7.981, 2.841, 8.367], [5.1, 3.129, 5.684]], "O": [[0.46, 3.253, 1.478], [2.093, 4.421, 7.172], [6.437, 2.022, 5.095], [1.202, 10.807, 5.895], [8.49, 3.629, 6.798], [6.749, 3.422, 9.685], [0.6, 8.248, 4.394], [1.833, 10.454, 8.564], [4.67, 4.008, 4.052], [5.656, 7.014, 4.422], [10.215, 8.253, 9.685], [6.32, 5.131, 1.69], [2.425, 7.905, 10.074], [0.563, 2.368, 6.912], [3.61, 2.17, 6.338], [4.762, 9.291, 9.601], [9.099, 5.722, 0.078], [8.99, 8.571, 1.527], [5.77, 1.431, 1.708], [1.4, 2.756, 9.769], [7.857, 4.92, 4.584], [9.638, 3.245, 9.186], [3.755, 9.993, 6.598], [7.284, 7.899, 10.025], [10.53, 0.289, 0.178], [3.637, 3.928, 1.5], [0.091, 5.443, 8.478], [9.063, 8.739, 4.212], [0.922, 8.46, 1.682], [0.751, 7.789, 7.197], [8.448, 0.441, 2.638], [7.804, 5.627, 8.291], [5.209, 7.325, 7.576], [2.96, 6.548, 5.55], [6.361, 10.022, 4.695], [9.974, 6.134, 2.678], [1.755, 3.324, 4.157], [9.752, 0.038, 8.178], [3.306, 9.026, 3.765], [0.466, 0.563, 3.128], [2.71, 0.074, 0.715], [7.492, 10.835, 10.45], [8.487, 2.764, 0.725], [4.67, 5.524, 9.884], [9.746, 3.154, 3.796], [7.082, 9.586, 7.482], [8.171, 7.317, 6.328], [5.412, 4.715, 6.643], [2.07, 6.261, 2.843], [5.652, 9.483, 1.868], [1.39, 5.674, 0.182], [4.079, 7.054, 1.31], [3.699, 0.841, 3.571], [9.093, 0.826, 5.518], [7.172, 1.307, 7.871], [10.253, 5.664, 5.682]], "Zn": [[6.616, 10.85, 2.925], [6.24, 5.258, 3.604], [2.957, 9.861, 10.039], [5.157, 9.374, 7.709], [6.201, 9.232, 0.038], [7.254, 8.272, 4.866], [2.946, 4.678, 3.301], [2.768, 0.742, 7.33], [5.837, 4.839, 8.565], [4.56, 2.51, 2.734], [7.259, 7.631, 8.088], [10.741, 5.163, 1.223], [4.466, 10.362, 4.834], [1.929, 9.203, 6.925], [2.02, 10.673, 4.1], [4.199, 10.847, 1.794], [1.235, 6.013, 6.57], [8.274, 2.672, 5.183], [7.131, 0.358, 6.069], [9.633, 10.572, 4.009], [2.157, 3.797, 0.274], [7.579, 4.455, 0.462], [0.869, 7.121, 9.212], [0.11, 10.039, 9.438], [4.824, 8.017, 2.839], [10.513, 2.217, 10.737], [10.103, 7.849, 5.831], [8.602, 2.302, 2.48], [1.027, 10.385, 1.377], [4.227, 7.342, 9.466], [6.8, 1.802, 0.109], [8.911, 10.428, 0.943]]}}, "run_times": ["melt and quench on the learned potential PET-MAD-S 1.6 (with VASP's single points, to correct its pressure), 6 runs (95 to 104 atoms): 1,634 to 3,564 s each on 16 vCPUs (AMD EPYC, Intel Xeon).", "r²SCAN+rVV10 relaxation in VASP, 6 runs (95 to 104 atoms): 902 to 1,903 s each on 16 vCPUs (AMD EPYC).", "r²SCAN response to a field in VASP, 4 runs (95 to 104 atoms): 1,967 to 3,370 s each on 16 vCPUs (AMD EPYC, Intel Xeon).", "r²SCAN+rVV10 force constants in VASP, 4 runs (95 to 104 atoms): 977 to 1,857 s each on 16 vCPUs (AMD EPYC, Intel Xeon).", "r²SCAN+rVV10 elastic constants in VASP, 6 runs (95 to 104 atoms): 1,954 to 4,635 s each on 16 vCPUs (AMD EPYC, Intel Xeon).", "HSE06 levels in VASP, 4 runs (95 to 104 atoms): 267 to 503 s each on 16 vCPUs (AMD EPYC, Intel Xeon).", "r²SCAN optical spectrum in VASP, 4 runs (95 to 104 atoms): 1,495 to 2,777 s each on 16 vCPUs (AMD EPYC)."]}